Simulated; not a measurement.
{"formula": "FeAuTe4", "space_group": "C2/m", "property": "band gap", "method": {"name": "HSE06, without phonons or spin–orbit coupling", "program": "dft", "known_error": "In our tests HSE06 left no gap in two magnets that are measured to have one of about 1 eV or more."}, "notes": ["The calculation keeps the crystal's symmetry, so it could miss a gap that needs orbitals or charges to order, or atoms to pair.", "The remaining notes are on the crystal's structure and ground state.", "r²SCAN+rVV10 can give a metal moments that are too large, or that the real one lacks, and can choose the wrong order."], "caution": "Some of these results are doubtful; see the notes after them.", "structure": {"cell": {"a": 12.879, "b": 4.004, "c": 7.122, "beta": 123.6}, "sites": [["Fe", "2a", 0, 0, 0], ["Au", "2d", 0, 0.5, 0.5], ["Te", "4i", 0.1464, 0, 0.8439], ["Te", "4i", 0.3735, 0, 0.7014]], "relaxed_in": "r²SCAN+rVV10", "starting_structure": "a calculated one from the Alexandria database"}, "values": {"band_gap_eV": 0.0}, "ground_state": {"method": "r²SCAN+rVV10", "program": "dft", "energy_above_hull_meV_per_atom": 53, "band_gap_eV": 0.0, "band_gap_with_spin_orbit_eV": 0.0, "magnetic_order": "ferromagnetic"}, "notes_on_the_results": {"notes": ["Neither spin has a gap at the Fermi level in HSE06.", "HSE06's state is the lower of two that were found with the d or f orbitals filled differently, by 2 meV per atom."]}, "run_times": {"this_property": ["HSE06 single point with band energies, 2 runs (6 atoms, 108 k-points, bands at 14 k-points, spin-polarised): 45 to 49 s each on 16 vCPUs (AMD EPYC).", "PBEsol+U single point, 2 runs (6 atoms, 24 k-points, spin-polarised): 4 to 6 s each on 4 vCPUs (Intel Xeon).", "PBEsol+U search for the lowest filling of the orbitals (6 atoms, 24 k-points, spin-polarised, light settings): 34 s on 4 vCPUs (Intel Xeon).", "Together these used 28 vCPU-minutes."]}}